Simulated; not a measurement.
{"series": "Exchange of hydroxide, oxide or water for HF, to give Si(IV) with 4 × fluoride, at a net charge of q", "what_changes": "the net charge q, by protons", "about": "These values are gathered from the members' own records, and the series may have further members that aren't given here. A pair of members is compared in the methods that have both. The methods disagree on it if two put it in opposite orders, each by more than any stated margin, and it's otherwise too close to tell if one is within that margin. Signs are counted likewise. A percentage is null where the mean size is within the margin. Agreement between methods doesn't show that they're right.", "quantities": [{"quantity": "log₁₀ K of exchange, with 12 outer waters", "methods_and_checks": ["Single points in def2-TZVPD and SMD water, with any CCSD(T) in a local approximation (DLPNO) and near its basis limit, on B3LYP-D4's structures and vibrations of the lowest forms that a learned potential proposed, at 25 °C. Any CCSD(T) has ωB97M-V's outer waters. All methods share their arrangements, which scatter by about 6 kJ/mol a solute, so small differences between members may be chance. We found too few measured constants of this sort to check it. As a rough guide, this is the check of our binding constants. Against 553 binding constants that were measured, or follow from measured constants, ωB97M-V's values with 12 outer waters were 2.5 powers of ten off on average (50% of their mean size), with a mean error of +1.8."], "members": [{"member": "q = 0", "note": "[SiF₃(OH)(H₂O)₂] + HF ⇌ [SiF₄(H₂O)₂] + H₂O.", "ωB97M-V": 5.5, "PBE0-D3(BJ)": 5.7, "r²SCAN-D4": 5.1}, {"member": "q = −1", "note": "[SiF₃(OH)₂]⁻ + HF ⇌ [SiF₄(OH)(H₂O)]⁻.", "ωB97M-V": 3.7, "PBE0-D3(BJ)": 2.0, "r²SCAN-D4": 3.1}, {"member": "q = −2", "note": "[SiF₃(OH)₃]²⁻ + HF ⇌ [SiF₄(OH)₂]²⁻ + H₂O.", "ωB97M-V": 6.6, "PBE0-D3(BJ)": 6.4, "r²SCAN-D4": 5.0, "CCSD(T)": 6.6}], "agreement": {"margin": 0.5, "all methods": {"on_each_member's_sign": {"agree": 3, "disagree": 0}, "on_each_pair's_order": {"agree": 2, "disagree": 0, "too_close_to_tell": 1}}, "PBE0-D3(BJ) against ωB97M-V": {"on_each_member's_sign": {"agree": 3, "disagree": 0}, "on_each_pair's_order": {"agree": 3, "disagree": 0}, "mean_difference": -0.567, "mean_absolute_difference_as_percent_of_the_mean_size": 13.3, "mean_absolute_difference_in_changes_between_members_as_percent_of_their_mean_size": 65.5}, "r²SCAN-D4 against ωB97M-V": {"on_each_member's_sign": {"agree": 3, "disagree": 0}, "on_each_pair's_order": {"agree": 2, "disagree": 0, "too_close_to_tell": 1}, "mean_difference": -0.867, "mean_absolute_difference_as_percent_of_the_mean_size": 16.5, "mean_absolute_difference_in_changes_between_members_as_percent_of_their_mean_size": 41.4}}}, {"quantity": "log₁₀ K of exchange, with no outer waters", "methods_and_checks": ["Single points in def2-TZVPD and SMD water, with any CCSD(T) in a local approximation (DLPNO) and near its basis limit, on B3LYP-D4's structures and vibrations of the lowest forms that a learned potential proposed, at 25 °C. Each species' form was chosen by ωB97M-V, allowing for outer waters, and so needn't be its lowest without them, or in another method. We found too few measured constants of this sort to check it. As a rough guide, this is the check of our binding constants. Against 553 binding constants that were measured, or follow from measured constants, ωB97M-V's values with no outer waters were 9.3 powers of ten off on average (185% of their mean size), with a mean error of +9.3."], "members": [{"member": "q = 0", "note": "[SiF₃(OH)(H₂O)] + HF ⇌ [SiF₄(H₂O)₂].", "ωB97M-V": 4.9, "PBE0-D3(BJ)": 4.0, "r²SCAN-D4": 5.6, "LC-ωPBE-D3(BJ)": 4.7, "CCSD(T)": 3.9}, {"member": "q = −1", "note": "[SiF₃(OH)₂]⁻ + HF ⇌ [SiF₄(OH)]⁻ + H₂O.", "ωB97M-V": 6.8, "PBE0-D3(BJ)": 6.7, "r²SCAN-D4": 7.2, "LC-ωPBE-D3(BJ)": 6.7, "CCSD(T)": 7.0}, {"member": "q = −2", "note": "[SiF₃(OH)₃]²⁻ + HF ⇌ [SiF₄(OH)₂]²⁻ + H₂O.", "ωB97M-V": 12.1, "PBE0-D3(BJ)": 12.1, "r²SCAN-D4": 12.5, "LC-ωPBE-D3(BJ)": 12.2, "CCSD(T)": 12.1}], "agreement": {"margin": 0.5, "all methods": {"on_each_member's_sign": {"agree": 3, "disagree": 0}, "on_each_pair's_order": {"agree": 3, "disagree": 0}}, "PBE0-D3(BJ) against ωB97M-V": {"on_each_member's_sign": {"agree": 3, "disagree": 0}, "on_each_pair's_order": {"agree": 3, "disagree": 0}, "mean_difference": -0.333, "mean_absolute_difference_as_percent_of_the_mean_size": 4.2, "mean_absolute_difference_in_changes_between_members_as_percent_of_their_mean_size": 12.5}, "r²SCAN-D4 against ωB97M-V": {"on_each_member's_sign": {"agree": 3, "disagree": 0}, "on_each_pair's_order": {"agree": 3, "disagree": 0}, "mean_difference": 0.5, "mean_absolute_difference_as_percent_of_the_mean_size": 6.3, "mean_absolute_difference_in_changes_between_members_as_percent_of_their_mean_size": 4.2}, "LC-ωPBE-D3(BJ) against ωB97M-V": {"on_each_member's_sign": {"agree": 3, "disagree": 0}, "on_each_pair's_order": {"agree": 3, "disagree": 0}, "mean_difference": -0.0667, "mean_absolute_difference_as_percent_of_the_mean_size": 1.7, "mean_absolute_difference_in_changes_between_members_as_percent_of_their_mean_size": 4.2}, "CCSD(T) against ωB97M-V": {"on_each_member's_sign": {"agree": 3, "disagree": 0}, "on_each_pair's_order": {"agree": 3, "disagree": 0}, "mean_difference": -0.267, "mean_absolute_difference_as_percent_of_the_mean_size": 5.0, "mean_absolute_difference_in_changes_between_members_as_percent_of_their_mean_size": 16.7}}}, {"quantity": "the product's shortest bond from the centre to that ligand, in Å", "methods_and_checks": ["B3LYP-D4 in C-PCM water, with no outer waters. Each species' form was chosen by ωB97M-V, allowing for outer waters, and so needn't be its lowest without them, or in another method."], "members": [{"member": "q = 0", "note": "In [SiF₄(H₂O)₂].", "B3LYP-D4": 1.65}, {"member": "q = −1", "note": "In [SiF₄(OH)]⁻.", "B3LYP-D4": 1.641}, {"member": "q = −2", "note": "In [SiF₄(OH)₂]²⁻.", "B3LYP-D4": 1.727}]}]}